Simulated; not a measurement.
{"subject": "Diffusion of one Ta adatom on bare TaC(100)", "series": ["Adatoms on bare TaC(100), in which the adatom changes", "Ta adatoms on bare faces of compounds and semiconductors, in which the substrate changes"], "substrate": "The cell has Ta₃₆C₃₆ and one adatom, in 9.45 × 9.45 Å at 90°, and is 22.2 Å high. The slab was cut from the bulk crystal, with 4 atomic layers. The lowest 2 are held at the bulk's places. Its lattice constants are r²SCAN+rVV10's. The clean slab was relaxed in each semilocal method, also from one random shake, which found nothing lower by over 0.02 eV.", "method": {"r²SCAN+rVV10": "Plane-wave PAW in the DFT code, with a cutoff of 450 eV (the middle of a smooth one), 4 × 4 k-points shifted off Γ, Gaussian smearing of 0.15 eV extrapolated to zero, and a dipole correction. Sites and saddles were run without spin, unless a test of each found a lower magnetic state. Each site and saddle is converged to 0.03 eV/Å on DFT's own forces, and each saddle's DFT curvature along its path is negative or nearly zero, unless a doubt says otherwise. Forces had an SCF tolerance of 1e-6 eV an atom, which is looser than the default. Each energy had the default, and the program's search for lower electronic states. Its search took in a site that another search had found, and that proved lower in this method.", "rev-vdW-DF2": "Converged in the same way in the same cell, with a cutoff of 420 eV. It had a search of its own, from r²SCAN+rVV10's paths. Its search took in a site that another search had found, and that proved lower in this method.", "RPBE": "Converged in the same way in the same cell, with a cutoff of 420 eV. Its points began at r²SCAN+rVV10's, and it had no search of its own for other sites or paths.", "search": "The learned potential PET-MAD-S v1.6.0, corrected to this case's 18 r²SCAN+rVV10 points, proposed the structures. From 6 unlike places it found 3 sites and traced 5 paths between sites. Exchange with the surface's atoms isn't covered. Every energy here is DFT's, but which sites a saddle joins, and the stability of each point in other directions, rest on that corrected potential.", "left_out": "The energies have no zero-point or thermal part, and no spin–orbit coupling. The cell is neutral, and the surface has no defects but those named."}, "known_errors": ["Against 87 measured barriers on flat faces, mostly of metals, r²SCAN+rVV10's median error is 26% (0.08 eV), more often too high than too low, which misses our mark of 20%. Between cases that share an adatom or a substrate and differ by over 0.1 eV, it has the right order in 169 of 186 pairs, with a mean error of 47% of the mean difference. The measurements have errors too, and those of different laboratories sometimes differ severalfold. Only 9 of them aren't on metals (Ge(001), Si(001), TiO2(110), graphene), and there the median error is 31% (0.09 eV), or 26% in PBEsol.", "Against 26 measured adsorption energies of metal atoms, nearly all on metals, r²SCAN+rVV10's median error is 26% (0.53 eV; always guessing the measured median gives 15%), and it binds too strongly in 21. That misses our mark of 10%.", "A harder search from other starts, begun on another potential, was made for 19 random cases of this sort (4 slower ones, on the less symmetric faces above all, had not ended, and may do worse). It changed 1 of 18 barriers by over 0.03 eV (+0.12 eV), and 3 more had a value in only one of the searches. Rearranged structures are only met by chance, and it met one over 0.1 eV below the usual search's lowest in 4 of those cases. In one its lowest site was 0.1 eV (3%) lower.", "Thicker or wider slabs of this sort weren't tried with an adatom."], "meanings": "An adsorption energy is from the clean slab and the free atom, and is negative where the atom binds. A barrier for hopping is the highest saddle on the lowest route that was found from the adatom's lowest site to a copy of it, less that site's energy. A structure counts as rearranged, and not as a site, if an atom of the slab has left its place, or if the adatom lies over 2 Å below where it would touch the slab from above (by covalent radii).", "energies_eV": {"barrier for hopping, in the easiest direction": {"r²SCAN+rVV10": 0.335, "rev-vdW-DF2": 0.307, "RPBE": 0.422}, "adsorption energy": {"r²SCAN+rVV10": -5.192, "rev-vdW-DF2": -5.404, "RPBE": -4.655}}, "agreement_between_methods": ["The barrier for hopping spans 0.115 eV among these 3 methods, or 32% of their mean size.", "The adsorption energy spans 0.749 eV among these 3 methods, or 15% of their mean size.", "They agree on the sign of each energy that more than one of them gives."], "rates_per_second": {"about": "At 25, 100, 250 and 400 °C, for crossing one copy of that saddle from the site that its barrier counts from, by transition-state theory with no tunnelling or recrossing. Every method takes r²SCAN+rVV10's prefactors, which treat the adatom alone, on a held slab, as a quantum harmonic oscillator. The prefactors haven't been checked against measurements, and an error of 0.1 eV in a barrier changes a rate 49-fold at 25 °C and 5.6-fold at 400 °C.", "hopping, in the easiest direction": {"prefactor": "4.4e12, 4.3e12, 4.3e12, 4.3e12 (from vibrations of 3.4, 3.5 and 6.2 THz at the site, and 2.9 and 5.9 THz across the saddle)", "r²SCAN+rVV10": "9.5e6, 1.3e8, 2.6e9, 1.3e10", "rev-vdW-DF2": "2.8e7, 3.1e8, 4.8e9, 2.2e10", "RPBE": "3.2e5, 8.7e6, 3.7e8, 3.0e9", "fastest_over_slowest": "88, 36, 13, 7.3"}}, "routes_in_r²SCAN+rVV10": {"barrier for hopping, in the easiest direction": "Routes of this height span the whole plane. On the corrected potential one of them has 3 moves, of 1.5, 1.5 and 0.2 Å, and advances by (0.0, 3.1) Å. A move of under 0.3 Å is the surface's own rearrangement, such as a dimer's flip."}, "sites_and_saddles_in_r²SCAN+rVV10": {"lowest site": {"nearest_neighbours_A": "1 C at 1.97, 1 C at 2.19, 2 Ta at 2.61", "height_over_the_clean_slab's_outermost_atom_A": 1.81, "most_displaced_atom_of_the_slab": "C, by 0.69 Å", "adatom's_Hirshfeld_moment_muB": 0.0, "change_in_the_work_function_eV": -0.44, "atoms_around_the_adatom_A": "Ta 0.00 0.00 0.00; C 1.63 0.00 -1.12; C -1.39 0.00 -1.69; Ta 0.08 -1.74 -1.94; Ta 0.08 1.74 -1.94; C -1.47 -3.18 -1.80; C -1.47 3.18 -1.80; Ta -3.07 -1.57 -1.95; Ta -3.07 1.57 -1.95; C 1.70 -3.18 -1.83; C 1.70 3.18 -1.83; Ta 3.28 -1.59 -1.95; Ta 3.28 1.59 -1.95"}, "saddle of the hop": {"energy_over_the_lowest_site_eV": 0.335, "nearest_neighbours_A": "1 C at 1.97, 2 Ta at 2.66", "height_over_the_clean_slab's_outermost_atom_A": 1.8, "most_displaced_atom_of_the_slab": "Ta, by 0.14 Å", "adatom's_Bader_charge_e": 0.5, "adatom's_Hirshfeld_moment_muB": 0.0, "change_in_the_work_function_eV": -0.32, "adatom's_rough_share_of_the_motion_along_the_path": 0.8, "atoms_around_the_adatom_A": "Ta 0.00 0.00 0.00; C 0.90 0.00 -1.75; Ta -0.70 1.70 -1.92; Ta -0.70 -1.70 -1.92; C -2.20 0.00 -1.71; Ta 2.55 1.62 -1.93; Ta 2.55 -1.62 -1.93; C 0.93 3.18 -1.81; C 0.93 -3.18 -1.81; Ta 0.89 0.00 -3.98"}, "other site 1": {"energy_over_the_lowest_site_eV": 0.03, "nearest_neighbours_A": "1 C at 1.92, 3 Ta at 2.97, 1 Ta at 2.98", "height_over_the_clean_slab's_outermost_atom_A": 1.8, "most_displaced_atom_of_the_slab": "Ta, by 0.13 Å", "adatom's_Bader_charge_e": 0.34, "adatom's_Hirshfeld_moment_muB": 0.0, "change_in_the_work_function_eV": -0.46, "atoms_around_the_adatom_A": "Ta 0.00 0.00 0.00; C 0.00 0.00 -1.92; Ta -1.61 1.62 -1.90; Ta -1.61 -1.62 -1.90; Ta 1.62 1.62 -1.90; Ta 1.62 -1.62 -1.90; C -3.17 0.00 -1.82; C 0.00 3.17 -1.82; C 0.00 -3.17 -1.82; C 3.18 0.00 -1.82; Ta 0.00 0.00 -4.00"}, "other site 2": {"energy_over_the_lowest_site_eV": 0.119, "nearest_neighbours_A": "2 C at 2.11, 2 Ta at 2.57", "height_over_the_clean_slab's_outermost_atom_A": 1.7, "most_displaced_atom_of_the_slab": "C, by 0.22 Å", "adatom's_Bader_charge_e": 0.72, "adatom's_Hirshfeld_moment_muB": 0.0, "change_in_the_work_function_eV": -0.46, "atoms_around_the_adatom_A": "Ta 0.00 0.00 0.00; C -1.48 0.00 -1.51; C 1.49 0.00 -1.50; Ta 0.01 -1.76 -1.87; Ta 0.01 1.76 -1.87; C -1.59 -3.19 -1.72; C -1.59 3.19 -1.72; C 1.60 -3.19 -1.72; C 1.60 3.19 -1.72; Ta -3.17 -1.59 -1.85; Ta -3.17 1.60 -1.85; Ta 3.18 -1.59 -1.85; Ta 3.18 1.59 -1.85; Ta -1.52 0.00 -3.89; Ta 1.53 0.00 -3.89"}}, "in_the_other_searches": {"rev-vdW-DF2": {"lowest site": {"nearest_neighbours_A": "1 C at 1.98, 1 C at 2.20, 2 Ta at 2.62", "size_of_the_adatom's_moment_muB": 0.0}, "saddle of the easiest hop": {"nearest_neighbours_A": "1 C at 1.98, 2 Ta at 2.67", "size_of_the_adatom's_moment_muB": 0.0}}}, "clean_surface": {"work_function_eV": {"r²SCAN+rVV10": 3.59, "rev-vdW-DF2": 3.88, "RPBE": 3.41}, "top_layer's_d_band_centre_from_the_Fermi_level_eV": {"r²SCAN+rVV10": {"Ta": 0.7}}}, "free_atom": {"moment_muB": {"r²SCAN+rVV10": 3.0, "rev-vdW-DF2": 3.0, "RPBE": 3.0}}, "run_times": ["r²SCAN+rVV10 relaxation of a clean slab (72 atoms): 499 s on 16 vCPUs (AMD EPYC).", "search for sites and paths on the learned potential PET-MAD-S v1.6.0 (73 atoms): 132 s on 8 vCPUs (AMD EPYC).", "r²SCAN+rVV10 single points that steer the search in the DFT code, 3 runs (73 atoms): 125 to 828 s each on 16 vCPUs (AMD EPYC 9755, Intel Xeon).", "search for sites and paths on the learned potential PET-MAD-S v1.6.0, corrected to the DFT points so far, 9 runs (73 atoms): 51 to 364 s each on 8 vCPUs (AMD EPYC, Intel Xeon).", "r²SCAN+rVV10 points that settle a minimum, and its search for lower states, in the DFT code, 2 runs (73 atoms): 952 to 1,042 s each on 16 vCPUs (Intel Xeon, Intel Xeon 6975P-C).", "r²SCAN+rVV10 points that settle a saddle, and its search for lower states, in the DFT code (73 atoms): 1,424 s on 16 vCPUs (AMD EPYC 9755).", "r²SCAN+rVV10 single point of a clean slab, with the search for lower states, in the DFT code (72 atoms): 606 s on 16 vCPUs (Intel Xeon).", "r²SCAN+rVV10 states of a free atom in the DFT code (1 atoms): 49 s on 8 vCPUs (AMD EPYC).", "r²SCAN+rVV10 single points for the adatom's vibrations in the DFT code, 2 runs (73 atoms): 471 to 657 s each on 16 vCPUs (AMD EPYC, Intel Xeon).", "rev-vdW-DF2 relaxation of a clean slab, 2 runs (72 atoms): 44 to 298 s each on 16 vCPUs (AMD EPYC).", "rev-vdW-DF2 single point of a clean slab, with the search for lower states, in the DFT code (72 atoms): 289 s on 16 vCPUs (AMD EPYC).", "rev-vdW-DF2 states of a free atom in the DFT code (1 atoms): 31 s on 8 vCPUs (AMD EPYC).", "rev-vdW-DF2 points that settle a minimum, and its search for lower states, in the DFT code, 2 runs (73 atoms): 352 to 1,096 s each on 16 vCPUs (AMD EPYC, Intel Xeon).", "rev-vdW-DF2 points that settle a saddle, and its search for lower states, in the DFT code (73 atoms): 509 s on 16 vCPUs (AMD EPYC).", "RPBE relaxation of a clean slab, 2 runs (72 atoms): 25 to 300 s each on 16 vCPUs (AMD EPYC).", "RPBE single point of a clean slab, with the search for lower states, in the DFT code (72 atoms): 260 s on 16 vCPUs (AMD EPYC).", "RPBE states of a free atom in the DFT code (1 atoms): 17 s on 8 vCPUs (AMD EPYC).", "RPBE points that settle a minimum, and its search for lower states, in the DFT code, 2 runs (73 atoms): 381 to 657 s each on 16 vCPUs (Intel Xeon).", "RPBE points that settle a saddle, and its search for lower states, in the DFT code (73 atoms): 571 s on 16 vCPUs (Intel Xeon).", "RPBE single points that steer the search in the DFT code, 2 runs (73 atoms): 104 to 175 s each on 16 vCPUs (AMD EPYC, Intel Xeon).", "r²SCAN+rVV10 points that settle a minimum, and its search for lower states, in the DFT code (73 atoms): 45 s on one H100.", "rev-vdW-DF2 points that settle a minimum, and its search for lower states, in the DFT code, 2 runs (73 atoms): 40 to 45 s each on one H100.", "RPBE points that settle a minimum, and its search for lower states, in the DFT code, 2 runs (73 atoms): 34 to 47 s each on one H100.", "r²SCAN+rVV10 single points for the adatom's vibrations in the DFT code (73 atoms): 27 s on one H100."]}